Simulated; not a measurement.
{"formula": "RhPt2Zn", "space_group": "P4/mmm", "property": "plasma frequency and Fermi velocity", "method": {"name": "r²SCAN", "program": "The DFT code and BoltzTraP2 26.3.1", "known_error": "In our tests on 28 metals, its plasma frequencies missed the measured ones by 13% in the median and were mostly too high, most of all in the magnets Fe and FeSn, at 1.7 and 2.6 times the measured."}, "notes": ["BoltzTraP2 interpolated the bands from 765 irreducible k-points. The sums over the Fermi surface are at 300 K, without spin–orbit coupling. The plasma frequency is Drude's, unscreened. All electrons are taken to have one mean free path λ, which isn't calculated. Correlations that make electrons heavier are left out."], "values": {"plasma_frequency_eV": 6.46, "rms_fermi_velocity_1e5_m_per_s": 5.69, "resistivity_times_mean_free_path_1e-16_ohm_m2": 7.36, "lowest_plasma_frequency_eV": 6.16, "highest_plasma_frequency_eV": 6.6, "resistivity_times_mean_free_path_along_best_axis_1e-16_ohm_m2": 7.23, "resistivity_times_mean_free_path_along_worst_axis_1e-16_ohm_m2": 7.62}, "structure": {"cell": {"a": 3.83, "c": 3.928}, "sites": [["Rh", "1a", 0, 0, 0], ["Pt", "2e", 0, 0.5, 0.5], ["Zn", "1c", 0.5, 0.5, 0]], "relaxed_in": "r²SCAN", "starting_structure": "a calculated one from the Alexandria database"}, "ground_state": {"method": "r²SCAN", "program": "dft", "energy_above_hull_meV_per_atom": 37, "magnetic_order": "none"}, "notes_on_the_results": {"notes": ["The plasma frequency is 6.60 eV in the ab plane and 6.16 along c, with a root mean square of 6.46. On their own k-mesh, these sums have 0.71 states per eV and atom at the Fermi level.", "The resistivity times λ is 7.23 × 10⁻¹⁶ Ω m² in the ab plane and 7.62 along c, with a harmonic mean of 7.36.", "The remaining notes are on the crystal's structure and ground state.", "The crystal lies 37 meV per atom above another structure of this formula, one from Alexandria in space group Cmmm."]}, "run_times": {"this_property": ["r²SCAN single point with band energies, 5 runs (4 atoms, 700 k-points): from 9 s (bands at 128 k-points) to 20 s (bands at 765 k-points) on 4 vCPUs, summing to 65 s.", "BoltzTraP2, band interpolation and Boltzmann transport, 3 runs (4 atoms, 6 bands): from 8 s (320 irreducible k-points) to 17 s (765 irreducible k-points) on 4 vCPUs (Intel Xeon), summing to 34 s.", "Together these used 6.6 vCPU-minutes."]}}